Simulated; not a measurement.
{"formula": "CaPdPb", "space_group": "P-62m", "property": "phonon-limited electrical resistivity", "method": {"name": "Harmonic phonons and their coupling to the electrons by linear response in r²SCAN, without spin–orbit coupling, and then the Boltzmann equation, whose result our own script scales to the converged plasma energy", "program": "dft", "known_error": "In our tests it gave 0.35 to 1.6 times the measured resistivities of 37 compounds, and typically 0.85 times."}, "notes": ["The mesh of phonons stands for a supercell 12 Å wide. The electrons' smearing of 0.4 eV, with which the phonons were calculated, can hide a weak charge-density wave. For the sums over the Fermi surface, the phonons and their coupling were interpolated onto a much denser mesh.", "The resistivity that is given without an axis is the inverse of the conductivity's mean over directions, the mean free path is a mean too, and the plasma energy a root mean square.", "Spin–orbit coupling is left out, which may matter with Pb.", "In our tests on 20 superconductors, λ in r²SCAN was typically 1.5 times the value inferred from experiment.", "The remaining notes are on the crystal's structure and ground state.", "A real form can lie above another if it is made at high pressure or temperature. DFT can also misrank two forms, as r²SCAN puts rutile above anatase, and hcp Co above bcc."], "caution": "The crystal's structure or ground state is in some doubt; see the notes after the results.", "values": {"resistivity_300K_microohm_cm": 41, "resistivity_by_axis_300K_microohm_cm": {"a": 44, "c": 37}, "resistivity_rise_300K_percent_per_K": 0.34, "resistivity_77K_microohm_cm": 8.9, "resistivity_of_8nm_wire_along_best_of_three_axes_300K_microohm_cm": 48, "current_weighted_mean_free_path_300K_nm": 6.2, "drude_lifetime_300K_fs": 8.5, "electronic_thermal_conductivity_by_wiedemann_franz_300K_W_per_m_K": 18, "plasma_energy_eV": 3.7, "plasma_energy_by_axis_eV": {"a": 3.4, "c": 4.3}, "root_mean_square_fermi_speed_1e6_m_per_s": 0.51, "states_of_both_spins_at_fermi_level_per_eV_per_atom": 0.48, "electron_phonon_coupling_lambda": 0.47, "transport_electron_phonon_coupling": 0.53, "phonon_energy_below_which_half_of_the_transport_coupling_lies_meV": 8.2, "phonon_energy_below_which_half_of_the_resistivity_at_77K_lies_meV": 7.4}, "structure": {"cell": {"a": 7.925, "c": 3.842}, "sites": [["Ca", "3f", 0.3977, 0, 0], ["Pd", "1a", 0, 0, 0], ["Pd", "2d", "1/3", "2/3", 0.5], ["Pb", "3g", 0.7283, 0, 0.5]], "relaxed_in": "r²SCAN", "starting_structure": "a measured one from the Crystallography Open Database"}, "ground_state": {"method": "r²SCAN", "program": "dft", "energy_above_hull_meV_per_atom": 6, "magnetic_order": "none"}, "notes_on_the_results": {"notes": ["In μΩ cm, the resistivity is 1207 times the transport coupling, λ_tr, over the square of the plasma energy in eV, times 0.99 for how fully 300 K excites the phonons, and times 0.92 for the rest: the current favours the states that scatter least, and the bands change within kT of the Fermi level. The rise with temperature and the value at 77 K are by Ziman's formula, which at 77 K lay 10 to 80% above the full Boltzmann equation in our tests.", "The wire is a square one along c, the best of three directions at right angles, whose walls scatter every electron diffusely. Wires in other directions may differ: in our two tests on cubic metals, they gave up to 7% more in NiAl, and about twice as much in ReO₃.", "The mean free path isn't scaled to the converged plasma energy, and its convergence with the mesh for the Fermi surface wasn't checked. With an eighth of the points on the mesh for the Fermi surface, the resistivity comes out 1% higher, and changes by up to 4% along single directions, and the wire's differs by 4%. The full mesh's density of states is within 3% of the converged one. The phonons' own mesh wasn't refined. At q = (0, 0, 0.5) and q = (0.5, 0, 0.5) in the reciprocal axes of the cell that is given, where a distortion would double the primitive cell, the phonons are merely interpolated, so an instability there could be missed.", "The remaining notes are on the crystal's structure and ground state.", "The crystal lies 6 meV per atom above another structure of this formula, one from the Materials Project in space group Pnma."]}, "run_times": {"this_property": ["r²SCAN single point, 2 runs (9 atoms): 12 s (54 k-points) and 37 s (637 k-points) on 4 vCPUs (Intel Xeon).", "r²SCAN relaxation (9 atoms, 250 k-points, 5 steps): 37 s on 4 vCPUs (Intel Xeon).", "r²SCAN relaxation (9 atoms, 637 k-points, 6 steps): 39 s on 16 vCPUs (Intel Xeon).", "r²SCAN DFPT electron–phonon coupling with its ground state, Boltzmann resistivity and Eliashberg equations (9 atoms, 324 k-points, 12-point q-mesh, 6,144-point fine k- and q-mesh): 22 min on 60 vCPUs (Intel Xeon).", "Together these used 22 vCPU-hours."]}}